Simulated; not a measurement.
{"formula": "La2Co5B4", "space_group": "Fmmm", "property": "relaxed structure and formation energy", "method": {"name": "r²SCAN", "program": "dft", "known_error": "On magnetic metals in our tests, it missed measured formation enthalpies by 0.08 eV per atom and volumes by 2% on average. Its competing phases and elements may have used any of our builds. Put on one zero, their energies agreed within 0.13 meV per atom in nine of ten, but about one magnetic run in fifty ended in another state."}, "notes": ["A learned potential took the relaxation's first steps, and DFT finished it. No distortion of lower symmetry was looked for, except any that an order of spins or orbitals brings, so the crystal may be unstable against one.", "The hull is built from a list of measured and predicted phases of these elements, in the same method. Most of those were relaxed by a learned potential and then loosely by DFT, which in a few left the potential's cell as it was.", "In our tests the cohesive energies of 22 transition metals missed by 0.4 eV per atom on average, and a compound carries its elements' errors in proportion.", "The states at the Fermi level are averaged over about 0.1 eV.", "A label such as Co1 counts that element's sites, in the structure's order.", "The formation energy is relative to double hcp La, ferromagnetic fcc Co (lower in r²SCAN than its usual form) and α-rhombohedral B.", "r²SCAN puts the magnetic metals Cr, Fe and Co too low in energy beside many of their compounds, so one that has been made can seem unstable, most of all where that element is among its competing phases. In our tests, the formation energies of CoSb, Co₂P, Zr₂Co, HfCo₂, FeGe, FeSi and Cr₃Si lay about 0.1 to 0.2 eV per atom above measured ones, but those of Pt's alloys with Cr or Fe (CrPt₃, FePt, FePt₃ and Fe₃Pt) lay about as far below.", "r²SCAN can give a metal moments that are too large, or that the real one lacks, and can choose the wrong order."], "values": {"formation_energy_eV_per_atom": -0.352, "energy_above_hull_meV_per_atom": 46, "cohesive_energy_eV_per_atom": 5.47, "band_gap_eV": 0.0, "states_at_fermi_level_per_eV_per_atom": 0.23, "unenhanced_sommerfeld_coefficient_mJ_per_K2_per_mol_of_atoms": 0.53, "density_g_per_cm3": 7.73, "volume_Å3_per_atom": 12.03, "magnetic_order": "ferromagnetic", "kind_of_order_is_decided_in_this_method": true, "net_moment_μB_per_formula_unit": 0.61, "dimensions_of_bonding": 3, "is_polar": false, "nearest_neighbours_Å": {"Co–B": 2.01, "La–B": 2.91}, "neighbours": {"La": "8 B (2 at 2.91, 4 at 3.05 and 2 at 3.25 Å), 10 Co (4 at 2.97, 2 at 3.00 and 4 at 3.14 Å) and 3 La (1 at 3.05 and 2 at 3.41 Å)", "Co1": "4 B at 2.09 Å, 4 Co at 2.75 Å and 4 La at 3.00 Å", "Co2": "4 B at 2.02 Å, 6 Co (2 at 2.58, 2 at 2.64 and 2 at 2.75 Å) and 4 La at 3.14 Å", "Co3": "4 B at 2.01 Å, 4 Co (2 at 2.58 and 2 at 2.64 Å) and 4 La at 2.97 Å", "B": "5 Co (2 at 2.01, 2 at 2.02 and 1 at 2.09 Å) and 3 La (1 at 2.91 and 2 at 3.05 Å)"}, "lowest_mixture_of_other_formulas": [{"formula": "LaCo2B2", "space_group": "I4/mmm", "share_of_atoms": 0.909, "formation_energy_eV_per_atom": -0.437, "structure_is_from": "the Materials Project"}, {"formula": "Co", "share_of_atoms": 0.091}], "energy_above_that_mixture_meV_per_atom": 46}, "structure": {"cell": {"a": 5.166, "b": 9.707, "c": 10.552}, "sites": [["La", "8i", 0, 0, 0.3553], ["Co", "4a", 0, 0, 0], ["Co", "8e", 0.25, 0.25, 0], ["Co", "8f", 0.25, 0.25, 0.25], ["B", "16m", 0, 0.1662, 0.1258]], "relaxed_in": "r²SCAN", "before_relaxation": {"source": "a calculated one from the Alexandria database", "space_group": "Fmmm", "cell": {"a": 5.185, "b": 9.641, "c": 10.684}, "sites": [["La", "8i", 0, 0, 0.3553], ["Co", "4a", 0, 0, 0], ["Co", "8e", 0.25, 0.25, 0], ["Co", "8f", 0.25, 0.25, 0.25], ["B", "16m", 0, 0.1647, 0.127]]}}, "notes_on_the_results": {"notes": ["Learned potentials relaxed some other structures of this formula and put them higher, and DFT didn't calculate them. The nearest is in space group C2/m, and is estimated to lie about 70 meV per atom higher.", "The relaxed crystal is itself among the listed phases, one built by analogy with a form of La₂Rh₅B₄.", "Its electrons could fill whole bands, but these overlap the next by at least 1.23 eV."]}, "run_times": {"relaxation_and_ground_state": ["The learned potential PET-OMat, first guess at the structure, which DFT may not use (11 atoms): 8 s on 4 vCPUs (AMD EPYC).", "r²SCAN single point, 3 runs (11 atoms): from 13 s (256 k-points, light settings) to 23 s (256 k-points, spin-polarised, light settings) on 4 vCPUs (AMD EPYC), summing to 51 s.", "r²SCAN single point, 7 runs (spin-polarised): from 14 s (22 atoms, 128 k-points, light settings) to 1.9 min (22 atoms, 384 k-points) on 16 vCPUs (AMD EPYC), summing to 4.0 min.", "r²SCAN relaxation, 2 runs (spin-polarised): 16 s (11 atoms, 7×7×7 k-mesh, 6 steps) and 60 s (22 atoms, 168 k-points, 5 steps) on 16 vCPUs (AMD EPYC).", "r²SCAN single point with band energies (11 atoms, 768 k-points, bands at 313 k-points, spin-polarised): 35 s on 16 vCPUs (AMD EPYC).", "Together these used 97 vCPU-minutes."]}}